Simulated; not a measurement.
{"series": "Core levels of the products of the adsorption of SiH3(NSi2H6) on Si(100)", "what_changes": "how the surface is ended", "about": "These values are gathered from the members' own records, and the series may have further members that aren't given here. A pair of members is compared in the methods that have both. The methods disagree on it if two put it in opposite orders, each by more than any stated margin, and it's otherwise too close to tell if one is within that margin. Signs are counted likewise. A percentage is null where the mean size is within the margin. Agreement between methods doesn't show that they're right.", "quantities": [{"quantity": "Si 2p3/2 binding energy from the clean face's vacuum level, in eV", "methods_and_checks": ["Plane-wave PAW DFT in VASP 6.6.1, as the difference of total energies with and without a core hole, corrected on a surface for the hole's periodic images. Each functional takes the same structure, which r²SCAN+rVV10 in our DFT code relaxed, mostly from a learned potential's proposal. Each element's binding energies are tied to one measured line, so the functionals' agreement on their size shows little, and it's their changes between members that test them. The runs have a frozen core, and on our test molecules r²SCAN's 2p shifts of Al, Si, P and S were on average 6 to 7% larger than all-electron PySCF's, by up to 0.6 eV, and some metals' were off by as large a share or more. A small shift whose initial- and final-state parts nearly cancel can be off by a larger one. A member with unlike atoms of an element gives the sort that its note names. Unless the quantity names an element, that atom can be of another element from one member to the next, as the one that binds comes first. Outside metals each face has its own zero, its vacuum level, so a change of binding energy between faces includes that of their potentials, and spectra wouldn't show it as it stands. Members can differ in their site and coverage, and their own records have the known errors."], "members": [{"member": "bare Si(100), with buckled dimers (p(2×2))", "note": "2p3/2 of Si in H8NSi3, bonded to 2 H and N, and to Si of the surface; its sort is unchecked against measurements", "r²SCAN": 105.94, "HSE06": 105.95, "PBEsol": 105.83}, {"member": "Si(100)-(2×1), with one F on each dimer atom", "note": "2p3/2 of Si in H8NSi3, bonded to 2 H and N, and to F of the surface; its sort is unchecked against measurements", "r²SCAN": 107.7, "HSE06": 107.76, "PBEsol": 107.53}], "agreement": {"margin": 0.1, "all methods": {"on_each_member's_sign": {"agree": 2, "disagree": 0}, "on_each_pair's_order": {"agree": 1, "disagree": 0}}, "HSE06 against r²SCAN": {"on_each_member's_sign": {"agree": 2, "disagree": 0}, "on_each_pair's_order": {"agree": 1, "disagree": 0}, "mean_difference": 0.035, "mean_absolute_difference_as_percent_of_the_mean_size": 0.0, "mean_absolute_difference_in_changes_between_members_as_percent_of_their_mean_size": 2.8}, "PBEsol against r²SCAN": {"on_each_member's_sign": {"agree": 2, "disagree": 0}, "on_each_pair's_order": {"agree": 1, "disagree": 0}, "mean_difference": -0.14, "mean_absolute_difference_as_percent_of_the_mean_size": 0.1, "mean_absolute_difference_in_changes_between_members_as_percent_of_their_mean_size": 3.4}}}, {"quantity": "shift from free SiH3(NSi2H6)'s Si bonded to 3 H and N, in eV", "methods_and_checks": ["Plane-wave PAW DFT in VASP 6.6.1, as the difference of total energies with and without a core hole, corrected on a surface for the hole's periodic images. Each functional takes the same structure, which r²SCAN+rVV10 in our DFT code relaxed, mostly from a learned potential's proposal. Each element's binding energies are tied to one measured line, so the functionals' agreement on their size shows little, and it's their changes between members that test them. The runs have a frozen core, and on our test molecules r²SCAN's 2p shifts of Al, Si, P and S were on average 6 to 7% larger than all-electron PySCF's, by up to 0.6 eV, and some metals' were off by as large a share or more. A small shift whose initial- and final-state parts nearly cancel can be off by a larger one. A member with unlike atoms of an element gives the sort that its note names. Unless the quantity names an element, that atom can be of another element from one member to the next, as the one that binds comes first. Outside metals each face has its own zero, its vacuum level, so a change of binding energy between faces includes that of their potentials, and spectra wouldn't show it as it stands. Members can differ in their site and coverage, and their own records have the known errors."], "members": [{"member": "bare Si(100), with buckled dimers (p(2×2))", "note": "2p3/2 of Si in H8NSi3, bonded to 2 H and N, and to Si of the surface; counted from free SiH3(NSi2H6)'s Si bonded to 3 H and N; its sort is unchecked against measurements", "r²SCAN": -1.22, "HSE06": -1.2, "PBEsol": -1.28}, {"member": "Si(100)-(2×1), with one F on each dimer atom", "note": "2p3/2 of Si in H8NSi3, bonded to 2 H and N, and to F of the surface; counted from free SiH3(NSi2H6)'s Si bonded to 3 H and N; its sort is unchecked against measurements", "r²SCAN": 0.55, "HSE06": 0.61, "PBEsol": 0.42}], "agreement": {"margin": 0.1, "all methods": {"on_each_member's_sign": {"agree": 2, "disagree": 0}, "on_each_pair's_order": {"agree": 1, "disagree": 0}}, "HSE06 against r²SCAN": {"on_each_member's_sign": {"agree": 2, "disagree": 0}, "on_each_pair's_order": {"agree": 1, "disagree": 0}, "mean_difference": 0.04, "mean_absolute_difference_as_percent_of_the_mean_size": 4.5, "mean_absolute_difference_in_changes_between_members_as_percent_of_their_mean_size": 2.3}, "PBEsol against r²SCAN": {"on_each_member's_sign": {"agree": 2, "disagree": 0}, "on_each_pair's_order": {"agree": 1, "disagree": 0}, "mean_difference": -0.095, "mean_absolute_difference_as_percent_of_the_mean_size": 10.7, "mean_absolute_difference_in_changes_between_members_as_percent_of_their_mean_size": 4.0}}}, {"quantity": "N 1s binding energy from the clean face's vacuum level, in eV", "methods_and_checks": ["Plane-wave PAW DFT in VASP 6.6.1, as the difference of total energies with and without a core hole, corrected on a surface for the hole's periodic images. Each functional takes the same structure, which r²SCAN+rVV10 in our DFT code relaxed, mostly from a learned potential's proposal. Each element's binding energies are tied to one measured line, so the functionals' agreement on their size shows little, and it's their changes between members that test them. The runs have a frozen core, and on our test molecules r²SCAN's 2p shifts of Al, Si, P and S were on average 6 to 7% larger than all-electron PySCF's, by up to 0.6 eV, and some metals' were off by as large a share or more. A small shift whose initial- and final-state parts nearly cancel can be off by a larger one. A member with unlike atoms of an element gives the sort that its note names. Unless the quantity names an element, that atom can be of another element from one member to the next, as the one that binds comes first. Outside metals each face has its own zero, its vacuum level, so a change of binding energy between faces includes that of their potentials, and spectra wouldn't show it as it stands. Members can differ in their site and coverage, and their own records have the known errors."], "members": [{"member": "bare Si(100), with buckled dimers (p(2×2))", "note": "1s of N in H8NSi3, bonded to 3 Si; its sort is unchecked against measurements", "r²SCAN": 403.33, "HSE06": 403.32, "PBEsol": 403.35}, {"member": "Si(100)-(2×1), with one F on each dimer atom", "note": "1s of N in H8NSi3, bonded to 3 Si; its sort is unchecked against measurements", "r²SCAN": 403.69, "HSE06": 403.73, "PBEsol": 403.78}], "agreement": {"margin": 0.1, "all methods": {"on_each_member's_sign": {"agree": 2, "disagree": 0}, "on_each_pair's_order": {"agree": 1, "disagree": 0}}, "HSE06 against r²SCAN": {"on_each_member's_sign": {"agree": 2, "disagree": 0}, "on_each_pair's_order": {"agree": 1, "disagree": 0}, "mean_difference": 0.015, "mean_absolute_difference_as_percent_of_the_mean_size": 0.0, "mean_absolute_difference_in_changes_between_members_as_percent_of_their_mean_size": 13.9}, "PBEsol against r²SCAN": {"on_each_member's_sign": {"agree": 2, "disagree": 0}, "on_each_pair's_order": {"agree": 1, "disagree": 0}, "mean_difference": 0.055, "mean_absolute_difference_as_percent_of_the_mean_size": 0.0, "mean_absolute_difference_in_changes_between_members_as_percent_of_their_mean_size": 19.4}}}, {"quantity": "shift from free SiH3(NSi2H6)'s N bonded to 3 Si, in eV", "methods_and_checks": ["Plane-wave PAW DFT in VASP 6.6.1, as the difference of total energies with and without a core hole, corrected on a surface for the hole's periodic images. Each functional takes the same structure, which r²SCAN+rVV10 in our DFT code relaxed, mostly from a learned potential's proposal. Each element's binding energies are tied to one measured line, so the functionals' agreement on their size shows little, and it's their changes between members that test them. The runs have a frozen core, and on our test molecules r²SCAN's 2p shifts of Al, Si, P and S were on average 6 to 7% larger than all-electron PySCF's, by up to 0.6 eV, and some metals' were off by as large a share or more. A small shift whose initial- and final-state parts nearly cancel can be off by a larger one. A member with unlike atoms of an element gives the sort that its note names. Unless the quantity names an element, that atom can be of another element from one member to the next, as the one that binds comes first. Outside metals each face has its own zero, its vacuum level, so a change of binding energy between faces includes that of their potentials, and spectra wouldn't show it as it stands. Members can differ in their site and coverage, and their own records have the known errors."], "members": [{"member": "bare Si(100), with buckled dimers (p(2×2))", "note": "1s of N in H8NSi3, bonded to 3 Si; counted from free SiH3(NSi2H6)'s N bonded to 3 Si; its sort is unchecked against measurements", "r²SCAN": -0.54, "HSE06": -0.55, "PBEsol": -0.66}, {"member": "Si(100)-(2×1), with one F on each dimer atom", "note": "1s of N in H8NSi3, bonded to 3 Si; counted from free SiH3(NSi2H6)'s N bonded to 3 Si; its sort is unchecked against measurements", "r²SCAN": -0.18, "HSE06": -0.14, "PBEsol": -0.23}], "agreement": {"margin": 0.1, "all methods": {"on_each_member's_sign": {"agree": 2, "disagree": 0}, "on_each_pair's_order": {"agree": 1, "disagree": 0}}, "HSE06 against r²SCAN": {"on_each_member's_sign": {"agree": 2, "disagree": 0}, "on_each_pair's_order": {"agree": 1, "disagree": 0}, "mean_difference": 0.015, "mean_absolute_difference_as_percent_of_the_mean_size": 6.9, "mean_absolute_difference_in_changes_between_members_as_percent_of_their_mean_size": 13.9}, "PBEsol against r²SCAN": {"on_each_member's_sign": {"agree": 2, "disagree": 0}, "on_each_pair's_order": {"agree": 1, "disagree": 0}, "mean_difference": -0.085, "mean_absolute_difference_as_percent_of_the_mean_size": 23.6, "mean_absolute_difference_in_changes_between_members_as_percent_of_their_mean_size": 19.4}}}, {"quantity": "shift from the substrate's own line, of a surface atom that the species has changed, in eV", "methods_and_checks": ["Plane-wave PAW DFT in VASP 6.6.1, as the difference of total energies with and without a core hole, corrected on a surface for the hole's periodic images. Each functional takes the same structure, which r²SCAN+rVV10 in our DFT code relaxed, mostly from a learned potential's proposal. Each element's binding energies are tied to one measured line, so the functionals' agreement on their size shows little, and it's their changes between members that test them. The runs have a frozen core, and on our test molecules r²SCAN's 2p shifts of Al, Si, P and S were on average 6 to 7% larger than all-electron PySCF's, by up to 0.6 eV, and some metals' were off by as large a share or more. A small shift whose initial- and final-state parts nearly cancel can be off by a larger one. A member with unlike atoms of an element gives the sort that its note names. Unless the quantity names an element, that atom can be of another element from one member to the next, as the one that binds comes first. Outside metals each face has its own zero, its vacuum level, so a change of binding energy between faces includes that of their potentials, and spectra wouldn't show it as it stands. Members can differ in their site and coverage, and their own records have the known errors."], "members": [{"member": "bare Si(100), with buckled dimers (p(2×2))", "note": "2p3/2 of surface Si bonded to 3 Si, and to Si of the species; its sort is unchecked against measurements", "r²SCAN": 0.18, "HSE06": 0.2, "PBEsol": 0.16}, {"member": "Si(100)-(2×1), with one F on each dimer atom", "note": "2p3/2 of surface Si bonded to H and 3 Si; its sort is unchecked against measurements", "r²SCAN": 0.07, "HSE06": 0.06, "PBEsol": 0.03}], "agreement": {"margin": 0.1, "all methods": {"on_each_member's_sign": {"agree": 1, "disagree": 0, "too_close_to_tell": 1}, "on_each_pair's_order": {"agree": 1, "disagree": 0}}, "HSE06 against r²SCAN": {"on_each_member's_sign": {"agree": 1, "disagree": 0, "too_close_to_tell": 1}, "on_each_pair's_order": {"agree": 1, "disagree": 0}, "mean_difference": 0.005, "mean_absolute_difference_as_percent_of_the_mean_size": 12.0, "mean_absolute_difference_in_changes_between_members_as_percent_of_their_mean_size": 27.3}, "PBEsol against r²SCAN": {"on_each_member's_sign": {"agree": 1, "disagree": 0, "too_close_to_tell": 1}, "on_each_pair's_order": {"agree": 1, "disagree": 0}, "mean_difference": -0.03, "mean_absolute_difference_as_percent_of_the_mean_size": 24.0, "mean_absolute_difference_in_changes_between_members_as_percent_of_their_mean_size": 18.2}}}]}